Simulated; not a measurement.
{"formula": "Hg3TeCl4", "space_group": "Pbca", "property": "Bader charges", "method": {"name": "r²SCAN+rVV10, with Bader's analysis of the density", "program": "our DFT code", "known_error": "In our tests on over 100 crystals, our DFT code's and VASP's mean charges of an element differed by 0.01 e in the median, and by about 0.3 e at most, in perchlorates, where our DFT code's match a calculation with all the electrons."}, "notes": ["Sites are numbered by element in the order of the structure's list, and are given only where an element's atoms differ by 0.05 e or more.", "A Bader charge is not an oxidation state: in a salt it's usually smaller, and in an alloy it also counts how the atoms share the space.", "Our own script averages the atoms' charges, and gives any maximum of the density on a bond between two like atoms of a non-metal or metalloid to those atoms.", "The values leave out spin–orbit coupling.", "The remaining notes are on the crystal's structure and ground state.", "The gap of a halide in r²SCAN+rVV10 is typically 25 to 35% too narrow, by our tests."], "values": {"mean_charges_e": {"Hg": 0.62, "Te": 0.28, "Cl": -0.54}, "charges_of_unlike_sites_e": {"Cl1": -0.48, "Cl2": -0.52, "Cl3": -0.61, "Cl4": -0.53}, "mean_basin_volumes_Å3": {"Hg": 23.7, "Te": 34.0, "Cl": 28.5}}, "structure": {"cell": {"a": 11.387, "b": 12.043, "c": 12.777}, "sites": [["Hg", "8c", 0.0731, 0.0881, 0.1753], ["Hg", "8c", 0.1934, 0.6797, 0.7731], ["Hg", "8c", 0.2053, 0.0795, 0.4896], ["Te", "8c", 0.0955, 0.6142, 0.5941], ["Cl", "8c", 0.0255, 0.0807, 0.3933], ["Cl", "8c", 0.0704, 0.2101, 0.6727], ["Cl", "8c", 0.1869, 0.5932, 0.2806], ["Cl", "8c", 0.2394, 0.1616, 0.9513]], "relaxed_in": "r²SCAN+rVV10", "starting_structure": "a calculated one from the Materials Project"}, "ground_state": {"method": "r²SCAN+rVV10", "program": "our DFT code", "energy_above_hull_meV_per_atom": 0, "magnetic_order": "none"}, "run_times": {"this_property": ["Our DFT code, r²SCAN+rVV10 single point with Bader charges (64 atoms, 36 k-points): 2.6 min on 16 vCPUs (Intel Xeon)."]}}